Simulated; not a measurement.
{"formula": "Co3Ge2", "space_group": "R-3m", "property": "vacancy", "of": {"defect": "Ge vacancy", "site": ["Ge", "6c", 0, 0, 0.1176], "ends_as": "Co on Ge's site, 4.3 Å from a vacancy of Co", "charge": 0}, "method": {"name": "r²SCAN supercell, relaxed in a fixed cell", "program": "dft", "known_error": "In 25 pure metals the vacancy's energy was 0.3 eV from the measured one on average and up to 1.1 eV off; no alloy or metallic compound was checked, and of magnetic compounds only two oxides, whose O vacancies were 0.3 and 0.9 eV too high."}, "notes": ["It is in an antiferromagnetic supercell of 80 atoms that repeats every 9.9 Å.", "In the compound the chemical potential of Ge is at most its element's, and wherever it is lower, the vacancy costs less by as much.", "An element's sites are numbered in the order in which the structure lists them.", "The remaining notes are on the crystal's structure and ground state.", "r²SCAN puts the magnetic metals Cr, Fe and Co too low in energy beside many of their compounds, so one that has been made can seem unstable, most of all where that element is among its competing phases.", "r²SCAN can give a metal moments that are too large, or that the real one lacks, and can choose the wrong order."], "caution": "The crystal's structure or ground state is in some doubt; see the notes after the results.", "structure": {"cell": {"a": 4.943, "c": 18.397}, "sites": [["Co", "18h", 0.1656, 0.8344, 0.4384], ["Ge", "6c", 0, 0, 0.1176], ["Ge", "6c", 0, 0, 0.3321]], "relaxed_in": "r²SCAN", "starting_structure": "a calculated one from the Open Quantum Materials Database"}, "values": {"formation_energy_with_its_atom_put_in_its_element_eV": 1.96, "the_same_with_no_atom_moved_eV": 2.81, "element_as": "Ge (space group Fd-3m)", "change_of_net_moment_muB": 4.5}, "ground_state": {"method": "r²SCAN", "program": "dft", "energy_above_hull_meV_per_atom": 59, "magnetic_order": "antiferromagnetic"}, "notes_on_the_results": {"notes": ["Of the sites that DFT relaxed, the cheapest is Ge1.", "Relaxing moves the nearest atoms: 9 Co by between 0.14 Å inwards and 0.03 Å outwards. One Co atom moves into the empty site and leaves its own, so the defect is an antisite, 4.3 Å from a vacancy of Co. The distances that shorten by 0.4 Å or more, to under 3.6 Å, are 2 Co–Co from 4.41 to 2.38 Å, 1 Co–Co from 6.16 to 2.40 Å, 2 Co–Co from 6.55 to 2.46 Å, 2 Co–Co from 4.94 to 2.48 Å, 2 Co–Ge from 6.55 to 3.40 Å, 1 Co–Ge from 7.41 to 3.54 Å and 4 more, which may include new bonds.", "A learned potential (PET-OMat) gave DFT its first guesses, and found no other low minimum by pushing the atoms around this vacancy. The potential also relaxed nearby atoms of other elements into the empty site. Only its lowest result was a further starting structure for DFT, with one Co moved in from 4.3 Å away, though the nearest Co lies at 2.5 Å. That led to the lowest form. A form with the site still empty could persist behind a barrier, which wasn't calculated. Such a starting structure might lower another site too. Such a search can miss a still lower form. Also relaxed: Ge2, 0.21 eV higher (its largest move is Co's 0.07 Å); Ge1 from its first guess, 0.28 eV higher (its largest move is Co's 0.18 Å). Part of that comparison is only on the relaxation's coarser k-points.", "The remaining notes are on the crystal's structure and ground state.", "Learned potentials relaxed some other structures of this formula and put them higher, and DFT didn't calculate them, so one may still be lower."]}, "run_times": {"this_property": ["The learned potential PET-OMat, relaxations of a supercell with a vacancy (79 atoms, 2 defect positions): 37 s on 16 vCPUs (AMD EPYC).", "r²SCAN relaxation in a fixed cell, 2 runs (79 atoms, 25 k-points, spin-polarised, 5 steps): 3.8 to 7.5 min each on 16 vCPUs (Intel Xeon).", "r²SCAN single point, 4 runs (spin-polarised): from 91 s (20 atoms, 784 k-points) to 13 min (79 atoms, 196 k-points) on 16 vCPUs (Intel Xeon), summing to 21 min.", "r²SCAN single point (20 atoms, 100 k-points, spin-polarised): 39 s on 4 vCPUs (Intel Xeon).", "r²SCAN relaxation in a fixed cell, 2 runs (25 k-points, spin-polarised): 10 min (79 atoms, 8 steps) and 11 min (80 atoms, 5 steps) on 16 vCPUs (Intel Xeon).", "r²SCAN single point, 2 runs (79 atoms, 25 k-points, spin-polarised): 8.7 to 15 min each on 16 vCPUs (Intel Xeon).", "r²SCAN single point (79 atoms, 196 k-points, spin-polarised): 22 min on 32 vCPUs (Intel Xeon).", "Together these used 33 vCPU-hours.", "Its runs, timed or not, include those on the perfect crystal, but not any shared ones behind its element's energy.", "Besides those, the learned potential PET-OMat, relaxations with an atom of another element moved into the empty site: 9 min on 16 vCPUs (AMD EPYC), for 64 vacancies at once."]}}